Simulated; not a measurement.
{"formula": "LaVO2(IO3)4·H2O", "space_group": "P2_1", "property": "Bader charges", "method": {"name": "r²SCAN, with Bader's analysis of the density", "program": "our DFT code", "known_error": "In our tests on over 100 crystals, our DFT code's and VASP's mean charges of an element differed by 0.01 e in the median, and by about 0.3 e at most, in perchlorates, where our DFT code's match a calculation with all the electrons."}, "notes": ["Sites are numbered by element in the order of the structure's list, and are given only where an element's atoms differ by 0.05 e or more.", "A Bader charge is not an oxidation state: in a salt it's usually smaller, and in an alloy it also counts how the atoms share the space.", "Our own script averages the atoms' charges, and gives any maximum of the density on a bond between two like atoms of a non-metal or metalloid to those atoms.", "The values leave out spin–orbit coupling.", "The remaining notes are on the crystal's structure and ground state.", "In our tests on thirteen oxides of pentavalent V, the gap in r²SCAN was from 13% narrower than the measured one to 30% wider, and more often wider."], "caution": "The crystal's structure or ground state is in some doubt; see the notes after the results.", "values": {"mean_charges_e": {"La": 2.35, "V": 2.29, "H": 0.63, "I": 2.72, "O": -1.12}, "charges_of_unlike_sites_e": {"I1": 2.7, "I2": 2.74, "I3": 2.68, "I4": 2.73, "O1": -1.14, "O2": -1.16, "O3": -1.14, "O4": -1.15, "O5": -1.14, "O6": -1.22, "O7": -1.16, "O8": -1.15, "O9": -0.88, "O10": -1.14, "O11": -0.94, "O12": -1.15, "O13": -1.12, "O14": -1.15, "O15": -1.11}, "mean_basin_volumes_Å3": {"La": 17.7, "V": 6.6, "H": 1.8, "I": 16.9, "O": 15.2}}, "structure": {"cell": {"a": 7.077, "b": 14.275, "c": 7.18, "beta": 116.73}, "sites": [["La", "2a", 0.0845, 0.0002, 0.4328], ["V", "2a", 0.4174, 0.3281, 0.2074], ["H", "2a", 0.2599, 0.7278, 0.3958], ["H", "2a", 0.0559, 0.722, 0.1839], ["I", "2a", 0.165, 0.8712, 0.9619], ["I", "2a", 0.2491, 0.2527, 0.6843], ["I", "2a", 0.2565, 0.5522, 0.14], ["I", "2a", 0.4672, 0.0962, 0.2361], ["O", "2a", 0.0445, 0.5964, 0.9036], ["O", "2a", 0.0539, 0.3434, 0.5727], ["O", "2a", 0.0749, 0.1553, 0.5682], ["O", "2a", 0.0947, 0.9718, 0.7897], ["O", "2a", 0.2446, 0.9345, 0.2029], ["O", "2a", 0.2111, 0.7201, 0.2458], ["O", "2a", 0.2298, 0.2462, 0.933], ["O", "2a", 0.2281, 0.43, 0.0288], ["O", "2a", 0.2672, 0.2974, 0.3147], ["O", "2a", 0.2937, 0.5292, 0.6468], ["O", "2a", 0.4066, 0.9012, 0.6294], ["O", "2a", 0.4006, 0.0949, 0.4523], ["O", "2a", 0.406, 0.7142, 0.7051], ["O", "2a", 0.4319, 0.8459, 1.0021], ["O", "2a", 0.4815, 0.5932, 0.109]], "relaxed_in": "r²SCAN", "starting_structure": "a calculated one from the Materials Project"}, "ground_state": {"method": "r²SCAN", "program": "our DFT code", "energy_above_hull_meV_per_atom": 0, "magnetic_order": "none"}, "notes_on_the_results": {"notes": ["The remaining notes are on the crystal's structure and ground state.", "The crystal's relaxation moved far from the starting structure."]}, "run_times": {"this_property": ["Our DFT code, r²SCAN single point with Bader charges (46 atoms, 60 k-points): 93 s on 16 vCPUs (Intel Xeon)."]}}